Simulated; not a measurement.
{"formula": "Zr2Fe3Sn", "space_group": "P6_3/mmc", "property": "orbital make-up of the electronic states", "method": {"name": "r²SCAN, with Löwdin's projections of the states", "program": "our DFT code", "known_error": "In our tests on 61 crystals, our DFT code and VASP agreed within 0.05 eV on a centre and 1 point on a share nine times in ten, but another choice of orbitals often changes a share by 10 to 60% of itself, and typically moves a centre by 0.1 eV, or by 0.3 for an early metal's d and 0.7 for a metal's p."}, "notes": ["Our DFT code projects the states on free atoms' orbitals, made orthogonal by Löwdin's method, and our own script averages over energy, so counts and shares are approximate.", "A shell's centre is the mean energy of the middle 80% of its filled states, over all its element's atoms, and its marks are the means around their 10% and 90% points. Its count includes its share of the bonds, so a formally empty shell has one too.", "Energies are from the Fermi level, and states are counted down to −12 eV, or −17 for Zr 4d, Sn 5s and Sn 5p. A shell may have gaps between its marks, so its centre is a mean and needn't be a level. Weight in a distant band can pull a mark far out, and the centre too.", "Densities of states are of both spins, and are converged to about 5%, except beside narrow peaks and in dips. Those at the Fermi level are averaged over about 0.1 eV, so beside a steep edge they take in its tail.", "The rest of the states lies in shells that aren't named, such as most elements' outer s, or in no orbital, as between the atoms. Most metals' empty p shells aren't projected on, so their neighbours' counts and shares take in part of that weight.", "These states are calculated without spin–orbit coupling, which would split Sn 5p.", "The remaining notes are on the crystal's structure and ground state.", "r²SCAN puts the magnetic metals Cr, Fe and Co too low in energy beside many of their compounds, so one that has been made can seem unstable, most of all where that element is among its competing phases.", "r²SCAN can give a metal moments that are too large, or that the real one lacks, and can choose the wrong order."], "structure": {"cell": {"a": 5.156, "c": 8.599}, "sites": [["Zr", "4f", "1/3", "2/3", 0.0674], ["Fe", "6h", 0.8233, 0.6466, 0.25], ["Sn", "2a", 0, 0, 0]], "relaxed_in": "r²SCAN", "starting_structure": "a guess, made by putting other elements into another crystal's structure, and relaxing or resizing it with learned potentials"}, "values": {"filled_shells": {"Zr 4d": {"electrons_per_atom": 3.1, "centre_eV": -2.1, "lower_mark_eV": -4.6, "upper_mark_eV": -0.5}, "Fe 3d": {"electrons_per_atom": 6.8, "centre_eV": -2.38, "lower_mark_eV": -3.9, "upper_mark_eV": -0.7}, "Sn 5s": {"electrons_per_atom": 1.3, "centre_eV": -8.53, "lower_mark_eV": -9.5, "upper_mark_eV": -3.7}, "Sn 5p": {"electrons_per_atom": 3.3, "centre_eV": -3.44, "lower_mark_eV": -5.6, "upper_mark_eV": -1.0}}, "states_at_the_fermi_level_per_eV_per_atom": 0.5, "mean_states_per_eV_per_atom_in_ranges_from_the_fermi_level": {"−1.5 to 0 eV": 1.03, "−0.3 to 0 eV": 0.72, "0 to 0.3 eV": 0.4, "0 to 1.5 eV": 0.84}, "shares_at_the_fermi_level_percent": {"Fe 3d": 46, "Zr 4d": 36, "Sn 5p": 5, "Sn 5s": 1, "the rest": 13}, "states_at_the_fermi_level_per_eV_per_atom_of_its_element": {"Zr 4d": 0.54, "Fe 3d": 0.46, "Sn 5s": 0.018, "Sn 5p": 0.16}}, "ground_state": {"method": "r²SCAN", "program": "our DFT code", "energy_above_hull_meV_per_atom": 75, "magnetic_order": "ferrimagnetic"}, "notes_on_the_results": {"notes": ["Within 1.5 eV of the Fermi level the density of states, per eV and atom and averaged over about 0.1 eV, is highest (1.51) at −1.10 eV. Within 1.5 eV of the Fermi level it is lowest (0.39) at +0.15 eV."]}, "run_times": {"this_property": ["Our DFT code, r²SCAN single point with density of states (12 atoms, 256 k-points, 1,800-point k-mesh for the density of states, spin-polarised): 37 s on 16 vCPUs (AMD EPYC)."]}}